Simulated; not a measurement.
{"formula": "Li2Mn3AlO8", "space_group": "C2/m", "property": "band gap", "method": {"name": "HSE06, without phonons or spin–orbit coupling", "program": "dft", "known_error": "In our tests on 44 magnetic insulators of 3d metals, HSE06 missed the measured gap, mostly an edge of absorption, by 0.7 eV on average, and was usually too wide."}, "notes": ["Whether the gap is direct is judged in the zone of the magnetic cell, which is twice as large as the crystal's primitive cell and folds its bands.", "The remaining notes are on the crystal's structure and ground state.", "r²SCAN+U can choose the wrong magnetic order, or give one to a crystal that really has none.", "With a U, an order of the d orbitals can distort a crystal far more than it really does."], "caution": "The crystal's structure or ground state is in some doubt; see the notes after the results.", "values": {"band_gap_eV": 2.29, "gap_type": "indirect", "least_direct_gap_eV": 2.54, "sizes_of_the_largest_moments_within_atomic_spheres_μB": {"Mn": 3.36}}, "structure": {"cell": {"a": 9.892, "b": 5.705, "c": 5.7, "beta": 122.37}, "sites": [["Li", "4i", 0.3875, 0, 0.1317], ["Mn", "2a", 0, 0, 0], ["Mn", "4f", 0.25, 0.25, 0.5], ["Al", "2c", 0, 0, 0.5], ["O", "4i", 0.231, 0, 0.7083], ["O", "4i", 0.2599, 0, 0.2919], ["O", "8j", 0.0214, 0.2232, 0.2736]], "relaxed_in": "r²SCAN+U (U = 1.7 eV on Mn)", "starting_structure": "a calculated one, made by putting other elements into a structure from the Materials Project or the Crystallography Open Database and relaxing it with the learned potential PET-OMat"}, "ground_state": {"method": "r²SCAN+U", "program": "dft", "energy_above_hull_meV_per_atom": 1, "band_gap_eV": 0.97, "magnetic_order": "antiferromagnetic", "kind_of_order_is_decided_in_this_method": false}, "notes_on_the_results": {"notes": ["The remaining notes are on the crystal's structure and ground state.", "The crystal's relaxation began in space group R-3m with 14 atoms in the primitive cell, and didn't keep that symmetry.", "The magnetic order is undecided, since the lowest states are too close to rank with confidence.", "The gap depends on the order: in r²SCAN+U and on the same k-points, another state, with a net moment of 10.0 μB per formula unit, has a gap that is 0.43 eV narrower."]}, "run_times": {"this_property": ["HSE06 single point with band energies (28 atoms, 30 k-points, bands at 5 k-points, spin-polarised): 40 s on 16 vCPUs (AMD EPYC)."]}}